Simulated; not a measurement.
{"formula": "ZrPt2Zn", "space_group": "Fm-3m", "property": "optical response and colour of a metal", "method": {"name": "r²SCAN", "program": "dft", "known_error": "In our tests on 21 metals, its reflectance near 633 nm missed the measured one by 4 percentage points in the median, but by 19 to 28 in copper, TiN and AuAl₂, and in an earlier test by 38 in VN."}, "notes": ["The spectrum is that of independent particles, without local fields or spin–orbit coupling. The free electrons' damping isn't calculated, but taken as 0.1 eV. The transitions between bands are smeared by 0.1 eV, and their lifetimes, which would smooth peaks and dips, are left out.", "A reflectance is a flat surface's at normal incidence, and the colour is that of its mirror reflection in daylight. They and ε are means over polarisations. The film is free-standing and has that mean ε, and the sunlight is AM1.5G. The sphere is far smaller than the wavelength, and a value for a range is a mean over photon energy. The dip is the lowest clear local minimum from 390 to 750 nm, and its place is only rough.", "The lowest plasmon is taken as the first energy at which ε₁ rises through zero with an ε₂ under 2, or under 5 if that zero is sharp. The strongest peak of energy loss can lie far higher. Over 8 eV ε₁ often grazes zero, so the plasmon can be many eV wide, and another zero could have counted. Its energy hasn't been tested against measurement."], "structure": {"cell": {"a": 6.424}, "sites": [["Zr", "4a", 0, 0, 0], ["Pt", "8c", 0.25, 0.25, 0.25], ["Zn", "4b", 0.5, 0.5, 0.5]], "relaxed_in": "r²SCAN", "starting_structure": "a calculated one from the Materials Project"}, "values": {"unscreened_plasma_energy_of_free_electrons_eV": 6.2, "lowest_plasmon_eV": 13.34, "interband_onset_eV": null, "reflectance_percent": {"450 nm": 34, "550 nm": 31, "633 nm": 55, "650 nm": 60}, "permittivity_at_633_nm": {"ε1": -4.5, "ε2": 5.9}, "dip_in_reflectance": {"wavelength_nm": 530, "reflectance_percent": 31}, "interband_ε2": {"0.5 eV": 103, "0.75 eV": 76, "1 eV": 26, "1.25 eV": 9.8, "1.5 eV": 5.8, "2 eV": 5.3, "3 eV": 9.5, "5 eV": 12}, "plasmonic_quality_−ε1/ε2_at_633_nm": 0.76, "colour_CIELAB": {"L*": 67, "a*": 16, "b*": 3, "C*": 16}, "sunlight_absorbed_by_an_opaque_piece_percent": 35, "daylight_through_a_10_nm_film_percent": 53, "absorption_of_a_small_sphere_in_water_um2_per_um3": {"400 to 700 nm": 23, "700 to 1350 nm": 4.1}, "mean_interband_ε2_from_800_to_2500_nm": 40}, "ground_state": {"method": "r²SCAN", "program": "dft", "energy_above_hull_meV_per_atom": 79, "magnetic_order": "none"}, "notes_on_the_results": {"notes": ["The mean ε₁ first rises through zero at 2.18 eV, but with an ε₂ of 6.0 that is too damped to count as a plasmon. The lowest zero that is sharp, or has little loss, is the plasmon at 13.34 eV.", "Up to 8 eV, the mean ε₂ of the transitions between bands has local peaks of 17 at 3.9 eV and 13 at 5.1 eV. It is already over 1 at 0.3 eV, the lowest energy that is looked at, so no onset is given. A clear window, in which it stays under 1 just above the plasmon, is looked for only where the plasmon lies under 5 eV.", "Between 0.5 and 5 eV, a small sphere of it in water absorbs with its most prominent peak at 2.03 eV, where its cross-section for each volume is 38 μm² per μm³ and ε is −3.0 + 5.7i. The sphere's plasmon needs ε₁ near −3.5 and a small ε₂.", "The remaining notes are on the crystal's structure and ground state.", "The crystal lies 79 meV per atom above another structure of this formula, one from OQMD in space group Pmmn."]}, "run_times": {"this_property": ["r²SCAN single point with independent-particle optics (4 atoms, 1,024 k-points, 68 bands, k·p interpolation between the k-points): 28 s on 4 vCPUs (Intel Xeon)."]}}